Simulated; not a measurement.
{"formula": "CoNiZnGe", "space_group": "F-43m", "property": "Bader charges", "method": {"name": "r²SCAN, with Bader's analysis of the density", "program": "our DFT code", "known_error": "In our tests on over 100 crystals, our DFT code's and VASP's mean charges of an element differed by 0.01 e in the median, and by about 0.3 e at most, in perchlorates, where our DFT code's match a calculation with all the electrons."}, "notes": ["A Bader charge is not an oxidation state: in a salt it's usually smaller, and in an alloy it also counts how the atoms share the space.", "Our own script averages the atoms' charges, and gives any maximum of the density on a bond between two like atoms of a non-metal or metalloid to those atoms.", "Electrons between the atoms, as in an electride, count as an atom's unless the density has a maximum there.", "The remaining notes are on the crystal's structure and ground state.", "r²SCAN puts the magnetic metals Cr, Fe and Co too low in energy beside many of their compounds, so one that has been made can seem unstable, most of all where that element is among its competing phases.", "r²SCAN can give a metal moments that are too large, or that the real one lacks, and can choose the wrong order."], "structure": {"cell": {"a": 5.742}, "sites": [["Co", "4a", 0, 0, 0], ["Ni", "4b", 0.5, 0.5, 0.5], ["Zn", "4c", 0.25, 0.25, 0.25], ["Ge", "4d", 0.75, 0.75, 0.75]], "relaxed_in": "r²SCAN", "starting_structure": "a calculated one from the Alexandria database"}, "values": {"mean_charges_e": {"Co": -0.05, "Ni": -0.24, "Zn": 0.35, "Ge": -0.06}, "mean_basin_volumes_Å3": {"Co": 11.4, "Ni": 11.6, "Zn": 10.5, "Ge": 13.8}}, "ground_state": {"method": "r²SCAN", "program": "our DFT code", "energy_above_hull_meV_per_atom": 51, "magnetic_order": "ferromagnetic"}, "run_times": {"this_property": ["Our DFT code, r²SCAN single point with Bader charges (4 atoms, 16×16×16 k-mesh, spin-polarised): 2.4 min on 4 vCPUs (Intel Xeon)."]}}